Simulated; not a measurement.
{"formula": "CuGa2O4", "space_group": "I4_1/amd", "property": "band gap and magnetic moments under pressure", "method": {"name": "r²SCAN, from cells of slightly less and more volume with the shape and atoms relaxed, at 0 K", "program": "dft", "known_error": "In our tests of r²SCAN on nine mostly stiff crystals without moments, the gap's dE/d ln V was on average 1.0 eV from the measured one and its dE/dP 7 meV per GPa, though a soft crystal's error per GPa can be many times that, and those tests say nothing of a magnet's slopes."}, "notes": ["The remaining notes are on the crystal's structure and ground state.", "r²SCAN can choose the wrong magnetic order, or give one to a crystal that really has none."], "caution": "The crystal's structure or ground state is in some doubt; see the notes after the results.", "structure": {"origin_choice": 2, "cell": {"a": 6.041, "c": 7.828}, "sites": [["Cu", "4a", 0, 0.75, 0.125], ["Ga", "8d", 0, 0, 0.5], ["O", "16h", 0, 0.0337, 0.2488]], "relaxed_in": "r²SCAN", "starting_structure": "a calculated one from the Alexandria database"}, "values": {"gap_slope_with_pressure_meV_per_GPa": 12.0, "gap_slope_with_log_volume_eV": -2.17, "least_direct_gap_slope_with_log_volume_eV": -2.18, "log_moment_slope_with_log_volume": -0.01, "hydrostatic_bulk_modulus_GPa": 181}, "ground_state": {"method": "r²SCAN", "program": "dft", "energy_above_hull_meV_per_atom": 73, "band_gap_eV": 0.54, "magnetic_order": "antiferromagnetic"}, "notes_on_the_results": {"notes": ["With 2% less and more volume (steps of 0.02 in ln V), and the shape and atoms relaxed, in the same magnetic order, the pressure changes by +3.75 and −3.49 GPa, which is a bulk modulus of 181 GPa. Each 1% of volume changes a by 0.20% and c by 0.61%.", "The r²SCAN gap changes by +44 meV when squeezed and by −42 meV when stretched, so dE/d ln V is −2.17 eV and dE/dP is 12.0 meV per GPa.", "The gap stays direct, so the least direct gap has nearly the same slope.", "The integral of the spin density's size, which is 0.14 μB per atom, changes by +0.02% when squeezed and by −0.04% when stretched, so d ln m/d ln V is −0.01.", "The remaining notes are on the crystal's structure and ground state.", "The crystal's relaxation began in space group Fd-3m with 14 atoms in the primitive cell, and didn't keep that symmetry.", "Another structure of this formula, one from the Materials Project in space group Imma, lies 38 meV per atom below the crystal.", "Without a U, the gap in r²SCAN of a compound with moments on an open d shell can be several times too narrow."]}, "run_times": {"this_property": ["r²SCAN relaxation in a fixed cell, 6 runs (56 atoms, 72 k-points, spin-polarised): from 25 s (1 step) to 73 s (4 steps) on 16 vCPUs (AMD EPYC), summing to 5.3 min.", "r²SCAN single point with band energies, 3 runs (56 atoms, 72 k-points, bands at 35 k-points, spin-polarised): 52 s to 1.9 min each on 16 vCPUs (AMD EPYC), summing to 3.7 min.", "Together these used 2.4 vCPU-hours."]}}